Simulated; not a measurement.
{"step": "SiH3N(C(CH3)(NCH(CH3)2))(CH(CH3)2)* → SiH2N(C(CH3)(NCH(CH3)2))(CH(CH3)2)* + H*", "face": "NiSi(010)", "about": "Part of a network of reactions for the thermal atomic layer deposition of NiSi on itself. The slab was cut from the crystal at rev-vdW-DF2's lattice (a = 5.156, b = 3.364, c = 5.600 Å), and is 6.7 Å thick, with its lowest 40% of atoms held and Ni and Si outermost. In rev-vdW-DF2 its surface energy is 16% above that of the lowest face that was tried, (111), at chemical potentials midway between those of the film's equilibria with its two neighbouring solids. In rev-vdW-DF2's tests of this slab with Cl, CO and an adatom, a finer k-mesh than the energies' moved an energy of adsorption by up to 0.01 eV (0.9%), a wider cell (where the site was the same) by 0.05 eV (3.9%), and more held layers by 0.03 eV (2.3%), where the percentages are of those energies' mean size. Large adsorbates in the wide cell also shift the top atoms sideways, by up to 0.5 Å, which those tests don't cover. ", "method": "Plane-wave PAW DFT in our DFT code. rev-vdW-DF2 made the structures and vibrations, from starts that learned potentials proposed, and r²SCAN+rVV10, optB88-vdW and RPBE are single points on those structures. optB88-vdW is close kin to rev-vdW-DF2, so their agreement shows little, and RPBE has no dispersion, so it binds large fragments too weakly. A star marks what is adsorbed. Each fragment is alone in its cell on a clean face, where a film that grows is crowded and rough. Energies are electronic, with no zero-point energy unless they say so. The slab is Ni60Si60, with its lowest 48 atoms held, in a cell of 1.73 nm² by 25 Å, with a dipole correction. Its k-mesh is 2×2 shifted for structures and 3×3 shifted for energies, which are extrapolated from a Gaussian smearing of 0.2 eV. Each energy had a search for lower electronic states. rev-vdW-DF2's also tested for a magnet, and the other methods have spin only where it found one. Wavenumbers are with the slab held still, so by the reduced mass the stretch of a bond to one of its atoms is too low, by up to about half where that atom is much the lighter. Reactants and products are each at their lowest found, and apart, from runs that aren't among those timed here. For a metal complex that any cycle doses, a whole silane, H2, O2, O3 and N2O, that is only among the forms in which it lands from the gas. Free molecules and solids were relaxed in rev-vdW-DF2 too, in cells and meshes of their own, and each method has one cutoff for them and the slab. Atoms count as bonded within 1.22 times the sum of their covalent radii plus 0.1 Å, and hollows of different stacking aren't told apart.", "search": "The learned potential PET-MAD began 18 scans and 40 guesses with the bonds half made, and refined the lowest, which it also tried at 24 other places. Another learned potential climbed from 32 copies of the lowest tops. DFT tried 3 of the lowest paths, and a lower one may exist. Moves between sites and conformers are taken to be faster than the step. One calculator jumped between all these structures, which is the likely cause of any warning on its trajectory's energy.", "known_errors": ["Against 15 barriers of small molecules on Ru, Rh, Ir and NiAl, derived from measurements (three are those of functionals that match molecular beams, one of them RPBE), the mean absolute error was 0.41 eV (46% of the mean size) in rev-vdW-DF2, 0.50 (55%) in r²SCAN+rVV10, 0.35 (39%) in optB88-vdW and 0.16 (18%) in RPBE. On average rev-vdW-DF2 put the 7 from the gas 0.56 eV (77%) too low, the 5 splittings on the surface 0.29 eV (31%) too low and the 3 recombinations 0.28 eV (22%) too high. In rev-vdW-DF2, 29 differences between them of over 0.2 eV (0.87 on average) were 58% off, and 86% had the right sign. So rev-vdW-DF2 missed our pass mark (0.2 eV and 25%, with differences under 50% off and 85% right in sign). RPBE met it. Trends between faces are barely tested. No measured case had a halogen, a precursor or a large ligand, or was on Mo or a silicide.", "A random 162 steps were searched again on PET-MAD alone, about three times as hard and from another seed. In rev-vdW-DF2 its top was over 0.1 eV lower (about 14% of a typical barrier) in 24, and that much higher in 11. Only 10 of the lower ones were converged saddles that lead to the products, and those were at most 0.5 eV lower.", "As a test of the program alone, VASP made r²SCAN+rVV10 single points on the same structures for 1099 steps of smaller fragments without spin. Its barriers differed from our DFT code's by a mean 0.004 eV (0.6% of their mean size), and by at most 0.03."], "outcome": "The top is a saddle that was converged on DFT's forces, with a negative curvature along its mode. DFT relaxations from its two sides gave the structures before and after it. Those could stop at 0.05 eV/Å, so either may be a shelf and no true minimum.", "top_above_the_reactants_eV": {"rev-vdW-DF2": 0.03, "r²SCAN+rVV10": 0.05, "optB88-vdW": 0.05, "RPBE": 0.02, "range": "0.03 eV, of values near zero (0.02 eV without RPBE)"}, "top_above_the_free_molecule_eV": {"rev-vdW-DF2": -2.26, "r²SCAN+rVV10": -2.65, "optB88-vdW": -2.17, "signs": "agree"}, "reaction_energy_eV": {"rev-vdW-DF2": -0.75, "r²SCAN+rVV10": -0.86, "optB88-vdW": -0.77, "RPBE": -0.78, "range": "0.11 eV, 14% of their mean size (0.11 eV without RPBE)", "signs": "agree"}, "rates": {"about": "By transition-state theory, at kT/h over the highest in free energy of the top and the two sides, with no tunnelling, diffusion or count of equivalent paths. Where two fragments meet, a constant is per site, and is to be multiplied by both coverages. The adsorbate's atoms vibrate harmonically on a rigid slab, with imaginary modes and those under 50 cm⁻¹ raised to that, which understates the entropy of what is loosely bound.", "°C": [200, 300, 400], "forward": {"rev-vdW-DF2_zero_point_change_to_the_top_eV": -0.04, "rev-vdW-DF2_prefactor_over_the_top_at_300_°C_per_s": "8.1e+12", "log10_rate_constant_per_s": {"rev-vdW-DF2": [13.0, 13.0, 13.0], "r²SCAN+rVV10": [12.8, 12.8, 12.9], "optB88-vdW": [12.8, 12.8, 12.9], "RPBE": [13.0, 13.1, 13.1], "range": [0.2, 0.3, 0.2], "range_without_RPBE": [0.2, 0.2, 0.1]}}, "backward": {"rev-vdW-DF2_zero_point_change_to_the_top_eV": -0.04, "rev-vdW-DF2_prefactor_over_the_top_at_300_°C_per_s": "4.0e+12", "log10_rate_constant_per_s": {"rev-vdW-DF2": [4.6, 6.0, 7.0], "r²SCAN+rVV10": [3.2, 4.9, 6.1], "optB88-vdW": [4.2, 5.7, 6.7], "RPBE": [4.3, 5.9, 6.9], "range": [1.4, 1.1, 0.9], "range_without_RPBE": [1.4, 1.1, 0.9]}}, "from_the_gas": {"about": "Of an ideal gas that is trapped at every collision, and then either leaves or takes this step, on 15 sites a nm².", "collisions_per_site_and_s_at_10_Pa": [6200.0, 5600.0, 5200.0], "log10_chance_per_collision": {"rev-vdW-DF2": [0.0, 0.0, 0.0], "r²SCAN+rVV10": [0.0, 0.0, 0.0], "optB88-vdW": [0.0, 0.0, 0.0], "RPBE": [-5.1, -5.5, -5.8], "range": [5.1, 5.5, 5.8], "range_without_RPBE": [0.0, 0.0, 0.0]}}}, "in_rev-vdW-DF2": {"apart": {"SiH3N(C(CH3)(NCH(CH3)2))(CH(CH3)2)*": "C to 1 Si; N to 1 Si; Si to 2 Ni; H to 1 Ni (×2)", "SiH2N(C(CH3)(NCH(CH3)2))(CH(CH3)2)*": "C to 1 Si; N to 1 Si; Si to 2 Ni; H to 1 Ni", "H*": "H to 1 Si"}, "along_the_path": {"before": {"eV_against_the_top_on_the_structures_mesh": -0.04, "parting_Si18–H20_Å": 1.77, "bonded": "C to 1 Si; N to 1 Si; Si to 2 Ni; H to 1 Ni (×2)"}, "top": {"eV_against_the_top_on_the_structures_mesh": 0.0, "parting_Si18–H20_Å": 2.08, "bonded": "C to 1 Si; N to 1 Si; Si to 2 Ni; H to 1 Ni (×2)"}, "after": {"eV_against_the_top_on_the_structures_mesh": -0.17, "parting_Si18–H20_Å": 2.69, "bonded": "C to 1 Si; N to 1 Si; Si to 2 Ni; H to 2 Ni; H to 1 Ni"}}, "at_the_top": {"bonds_to_the_slab_Å": {"C5–Si(s)": [2.07], "N6–Si(s)": [1.75], "Si18–Ni(s)": [2.24, 2.38], "H20–Ni(s)": [1.53], "H21–Ni(s)": [1.63]}, "own_bonds_Å": {"C1–C5": 1.54, "C5–N6": 1.49, "N6–C7": 1.49, "C7–C9": 1.53, "C7–C13": 1.53, "C5–N17": 1.47, "N17–Si18": 1.75, "Si18–H19": 1.49, "Si18–H21": 1.64, "N17–C22": 1.49, "C22–C24": 1.53, "C22–C28": 1.53}, "bader_charge_e": -1.09, "bader_charges_e": {"C1": 0.0, "C5": 0.14, "N6": -1.36, "C7": 0.33, "C9": 0.03, "C13": 0.02, "N17": -1.38, "Si18": 2.18, "C22": 0.35, "C24": 0.01, "C28": 0.02}, "work_function_eV": {"clean": 5.02, "with_it": 4.24}, "d_band_centre_of_the_bonded_atoms_when_clean_eV": -1.77, "largest_move_of_a_slab_atom_Å": 0.46, "wavenumbers_cm-1": "393i 52 69 78 83 98 117 170 178 197 206 226 231 246 261 276 290 304 333 343 354 385 390 416 431 442 455 486 508 531 639 664 720 794 834 854 856 889 893 897 916 918 954 985 1032 1048 1092 1105 1108 1120 1132 1154 1167 1298 1301 1309 1330 1337 1347 1353 1359 1366 1369 1413 1418 1426 1430 1433 1437 1446 1451 1457 1462 1494 1724 2174 2835 2907 2921 2923 2945 2950 2975 2982 2984 2994 3004 3008 3017 3023 3030 3032 3038", "structure_Å": "C1 0.00 0.00 2.40; H2 -0.23 0.46 3.37; H3 -0.21 -1.08 2.47; H4 -0.70 0.44 1.68; C5 1.43 0.27 1.91; N6 1.65 1.72 1.67; C7 1.88 2.71 2.77; H8 1.64 3.68 2.28; C9 0.94 2.60 3.97; H10 -0.12 2.62 3.65; H11 1.12 1.69 4.56; H12 1.11 3.46 4.63; C13 3.34 2.82 3.22; H14 3.69 1.90 3.72; H15 4.00 3.02 2.36; H16 3.44 3.66 3.92; N17 2.47 -0.31 2.78; Si18 3.98 -0.70 1.98; H19 4.89 -1.27 3.00; H20 3.37 -2.54 1.24; H21 4.66 0.78 1.73; C22 2.10 -1.01 4.03; H23 1.11 -0.63 4.33; C24 1.97 -2.53 3.85; H25 1.30 -2.79 3.02; H26 2.95 -2.99 3.64; H27 1.58 -3.00 4.76; C28 3.05 -0.67 5.18; H29 3.12 0.41 5.33; H30 2.68 -1.12 6.11; H31 4.07 -1.06 5.01; Si(s) 1.46 -0.72 0.10; Si(s) 1.40 2.40 0.08; Ni(s) 3.67 -1.69 0.00; Ni(s) 4.95 0.49 0.16"}}, "notes": ["Whatever has over nine atoms other than H is in a wider cell than the rest. Each energy is taken against its own cell's clean slab."], "run_times": ["a search for a fragment's poses with the learned potential PET-MAD (151 atoms): 2,331 s on 16 vCPUs (AMD EPYC).", "a search for a step's saddles with the learned potential PET-MAD (151 atoms): 2,053 s on 16 vCPUs (Intel Xeon).", "rev-vdW-DF2 search for a saddle and its ends in our DFT code, with the learned potential PET-MAD choosing the steps, 2 runs (151 atoms): 1,197 to 1,970 s each on 16 vCPUs (AMD EPYC, Intel Xeon).", "rev-vdW-DF2 relaxation of a slab in our DFT code (120 atoms): 128 s on 16 vCPUs (Intel Xeon).", "rev-vdW-DF2 single point on a slab in our DFT code, with a search for lower electronic states, 3 runs (120 to 151 atoms): 95 to 746 s each on 16 vCPUs (AMD EPYC, Intel Xeon).", "r²SCAN+rVV10 single point on a slab in our DFT code, with a search for lower electronic states, 2 runs (120 to 151 atoms): 472 to 687 s each on 16 vCPUs (AMD EPYC, Intel Xeon).", "optB88-vdW single point on a slab in our DFT code, with a search for lower electronic states, 2 runs (120 to 151 atoms): 86 to 124 s each on 16 vCPUs (AMD EPYC).", "RPBE single point on a slab in our DFT code, with a search for lower electronic states, 2 runs (120 to 151 atoms): 89 to 119 s each on 16 vCPUs (AMD EPYC, Intel Xeon).", "searches for saddles and their ends with a learned potential, and not DFT (151 atoms): 32 s on one shared H100.", "rev-vdW-DF2 force constants of an adsorbate by finite differences in our DFT code, 6 runs (151 atoms): 915 to 2,292 s each on 16 vCPUs (AMD EPYC, Intel Xeon)."]}